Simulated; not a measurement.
{"formula": "LaYPd2As2", "space_group": "P-3m1", "property": "band gap", "method": {"name": "HSE06, without phonons or spin–orbit coupling", "program": "dft", "known_error": "In our tests HSE06 closed several narrow gaps, of up to 0.3 eV, and an optical one of 0.75 eV. A zero can also be false where the real crystal has a lower symmetry."}, "structure": {"cell": {"a": 4.356, "c": 7.737}, "sites": [["La", "1a", 0, 0, 0], ["Y", "1b", 0, 0, 0.5], ["Pd", "2d", "1/3", "2/3", 0.272], ["As", "2d", "1/3", "2/3", 0.7433]], "relaxed_in": "r²SCAN", "starting_structure": "a calculated one from the Alexandria database"}, "values": {"band_gap_eV": 0.0}, "ground_state": {"method": "r²SCAN", "program": "dft", "energy_above_hull_meV_per_atom": 7, "band_gap_eV": 0.0, "magnetic_order": "none"}, "run_times": {"this_property": ["HSE06 single point with band energies (6 atoms, 144 k-points, bands at 3 k-points): 26 s on 16 vCPUs (AMD EPYC)."]}}